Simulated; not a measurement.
{"step": "Ru(Me-amd)(CO)2* → Ru(Me-amd)(CO)* + CO*", "abbreviations": {"Me-amd": "N,N'-dimethylacetamidinate, C4H9N2"}, "face": "Ru(10-15)", "about": "Part of a network of reactions for the thermal atomic layer deposition of Ru on itself. The slab was cut from the crystal at rev-vdW-DF2's lattice (a = 2.711, c = 4.276 Å), and is 7.2 Å thick, with its lowest 50% of atoms held. It has narrow (0001) terraces, between steps of both close-packed sorts. In rev-vdW-DF2's tests of this slab with Cl, CO and an adatom, a finer k-mesh than the energies' moved an energy of adsorption by up to 0.01 eV (0.6%), a wider cell (where the site was the same) by 0.01 eV (0.6%), and more held layers by 0.13 eV (7.0%), where the percentages are of those energies' mean size.", "method": "Plane-wave PAW DFT in our DFT code. rev-vdW-DF2 made the structures and vibrations, from starts that learned potentials proposed, and r²SCAN+rVV10, optB88-vdW and RPBE are single points on those structures. optB88-vdW is close kin to rev-vdW-DF2, so their agreement shows little, and RPBE has no dispersion, so it binds large fragments too weakly. A star marks what is adsorbed. Each fragment is alone in its cell on a clean face, where a film that grows is crowded and rough. Energies are electronic, with no zero-point energy unless they say so. The slab is Ru100, with its lowest 50 atoms held, in a cell of 1.69 nm² by 25 Å, with a dipole correction. Its k-mesh is 2×2 shifted for structures and 2×2 shifted for energies, which are extrapolated from a Gaussian smearing of 0.2 eV. Each energy had a search for lower electronic states. rev-vdW-DF2's also tested for a magnet, and the other methods have spin only where it found one. Wavenumbers are with the slab held still, so by the reduced mass the stretch of a bond to one of its atoms is too low, by up to about half where that atom is much the lighter. Reactants and products are each at their lowest found, and apart, from runs that aren't among those timed here. Atoms count as bonded within 1.22 times the sum of their covalent radii plus 0.1 Å, and hollows of different stacking aren't told apart.", "search": "The learned potential PET-MAD began 18 scans and 40 guesses with the bonds half made, and refined the lowest, which it also tried at 24 other places. Another learned potential climbed from 32 copies of the lowest tops. DFT tried 3 of the lowest paths, and a lower one may exist. Moves between sites and conformers are taken to be faster than the step. One calculator jumped between all these structures, which is the likely cause of any warning on its trajectory's energy.", "known_errors": ["Against 15 barriers of small molecules on Ru, Rh, Ir and NiAl, derived from measurements (three are those of functionals that match molecular beams, one of them RPBE), the mean absolute error was 0.41 eV (46% of the mean size) in rev-vdW-DF2, 0.50 (55%) in r²SCAN+rVV10, 0.35 (39%) in optB88-vdW and 0.16 (18%) in RPBE. On average rev-vdW-DF2 put the 7 from the gas 0.56 eV (77%) too low, the 5 splittings on the surface 0.29 eV (31%) too low and the 3 recombinations 0.28 eV (22%) too high. In rev-vdW-DF2, 29 differences between them of over 0.2 eV (0.87 on average) were 58% off, and 86% had the right sign. So rev-vdW-DF2 missed our pass mark (0.2 eV and 25%, with differences under 50% off and 85% right in sign). RPBE met it. Trends between faces are barely tested. No measured case had a halogen, a precursor or a large ligand, or was on Mo or a silicide.", "In all 26 whole reactions that were checked against tabulated enthalpies (of metal halides, carbonyls and RuO₄), all four methods put the way from the gaseous precursor to the film too far uphill, by a mean 1.6 to 1.9 eV a molecule (47% to 57% of the mean size). Their spread doesn't show this error, and how it's shared among the steps is unknown.", "A random 162 steps were searched again on PET-MAD alone, about three times as hard and from another seed. In rev-vdW-DF2 its top was over 0.1 eV lower (about 14% of a typical barrier) in 24, and that much higher in 11. Only 10 of the lower ones were converged saddles that lead to the products, and those were at most 0.5 eV lower.", "As a test of the program alone, VASP made r²SCAN+rVV10 single points on the same structures for 1099 steps of smaller fragments without spin. Its barriers differed from our DFT code's by a mean 0.004 eV (0.6% of their mean size), and by at most 0.03."], "outcome": "The top is a saddle that was converged on DFT's forces, with a negative curvature along its mode. DFT relaxations from its two sides gave the structures before and after it. Those could stop at 0.05 eV/Å, so either may be a shelf and no true minimum.", "top_above_the_reactants_eV": {"rev-vdW-DF2": 0.08, "r²SCAN+rVV10": 0.09, "optB88-vdW": 0.04, "RPBE": -0.04, "range": "0.13 eV, of values near zero (0.05 eV without RPBE)"}, "reaction_energy_eV": {"rev-vdW-DF2": -0.17, "r²SCAN+rVV10": -0.22, "optB88-vdW": -0.1, "RPBE": -0.2, "range": "0.12 eV, 70% of their mean size (0.12 eV without RPBE)", "signs": "agree"}, "rates": {"about": "By transition-state theory, at kT/h over the highest in free energy of the top and the two sides, with no tunnelling, diffusion or count of equivalent paths. Where two fragments meet, a constant is per site, and is to be multiplied by both coverages. The adsorbate's atoms vibrate harmonically on a rigid slab, with imaginary modes and those under 50 cm⁻¹ raised to that, which understates the entropy of what is loosely bound.", "°C": [200, 300, 400], "forward": {"rev-vdW-DF2_zero_point_change_to_the_top_eV": 0.0, "rev-vdW-DF2_prefactor_over_the_top_at_300_°C_per_s": "6.9e+12", "log10_rate_constant_per_s": {"rev-vdW-DF2": [12.0, 12.2, 12.3], "r²SCAN+rVV10": [11.8, 12.0, 12.2], "optB88-vdW": [12.4, 12.5, 12.6], "RPBE": [13.0, 13.1, 13.1], "range": [1.2, 1.1, 0.9], "range_without_RPBE": [0.6, 0.5, 0.4]}}, "backward": {"rev-vdW-DF2_zero_point_change_to_the_top_eV": -0.01, "rev-vdW-DF2_prefactor_over_the_top_at_300_°C_per_s": "1.0e+13", "log10_rate_constant_per_s": {"rev-vdW-DF2": [10.5, 10.9, 11.3], "r²SCAN+rVV10": [9.7, 10.3, 10.7], "optB88-vdW": [11.6, 11.9, 12.1], "RPBE": [11.1, 11.6, 11.9], "range": [1.9, 1.6, 1.4], "range_without_RPBE": [1.9, 1.6, 1.4]}}}, "in_rev-vdW-DF2": {"apart": {"Ru(Me-amd)(CO)2*": "Ru to 5 Ru; N to 1 Ru (×2); C to 1 Ru (×2)", "Ru(Me-amd)(CO)*": "Ru to 5 Ru; N to 1 Ru (×2); C to 1 Ru", "CO*": "C to 3 Ru; O to 2 Ru"}, "along_the_path": {"before": {"eV_against_the_top_on_the_structures_mesh": -0.06, "parting_Ru1–C19_Å": 2.02, "bonded": "Ru to 5 Ru; N to 1 Ru (×2); C to 1 Ru (×2)"}, "top": {"eV_against_the_top_on_the_structures_mesh": 0.0, "parting_Ru1–C19_Å": 2.26, "bonded": "Ru to 5 Ru; N to 1 Ru (×2); C to 1 Ru (×2)"}, "after": {"eV_against_the_top_on_the_structures_mesh": -0.25, "parting_Ru1–C19_Å": 3.32, "bonded": "Ru to 5 Ru; N to 1 Ru (×2); C to 1 Ru; C to 2 Ru"}}, "at_the_top": {"bonds_to_the_slab_Å": {"Ru1–Ru(s)": [2.51, 2.62, 2.64, 2.66, 2.79], "N6–Ru(s)": [2.09], "N12–Ru(s)": [2.09], "C17–Ru(s)": [2.06], "C19–Ru(s)": [1.93]}, "own_bonds_Å": {"C2–N6": 1.47, "N6–C7": 1.32, "C7–C8": 1.5, "Ru1–N12": 2.27, "C7–N12": 1.39, "N12–C13": 1.49, "Ru1–C17": 2.02, "C17–O18": 1.2, "Ru1–C19": 2.26, "C19–O20": 1.18}, "bader_charge_e": -0.83, "bader_charges_e": {"Ru1": 0.36, "C2": 0.31, "N6": -1.11, "C7": 0.96, "C8": 0.02, "N12": -1.03, "C13": 0.3, "C17": 0.63, "O18": -1.12, "C19": 0.69, "O20": -1.1}, "work_function_eV": {"clean": 4.87, "with_it": 4.43}, "d_band_centre_of_the_bonded_atoms_when_clean_eV": -1.43, "largest_move_of_a_slab_atom_Å": 0.13, "wavenumbers_cm-1": "106i 46 64 72 92 110 117 123 134 152 159 182 193 204 209 239 240 262 325 338 354 367 379 385 390 392 537 559 630 807 946 984 1006 1058 1076 1083 1094 1123 1273 1349 1370 1391 1394 1402 1417 1426 1434 1445 1492 1673 1787 2864 2920 2924 2944 2987 2989 3005 3028 3068", "structure_Å": "Ru1 0.00 0.00 0.66; C2 -1.94 4.41 2.17; H3 -1.86 4.60 3.25; H4 -2.02 5.38 1.65; H5 -2.88 3.87 1.95; N6 -0.78 3.68 1.66; C7 -0.43 2.58 2.30; C8 -1.16 2.12 3.53; H9 -2.24 2.10 3.34; H10 -0.99 2.80 4.38; H11 -0.86 1.11 3.81; N12 0.65 1.82 1.85; C13 1.64 1.57 2.93; H14 1.24 0.91 3.71; H15 2.52 1.09 2.49; H16 1.95 2.53 3.38; C17 -1.83 -0.57 1.30; O18 -2.55 -0.58 2.26; C19 1.76 -1.20 1.40; O20 1.48 -1.77 2.39; Ru(s) -0.63 1.05 -1.53; Ru(s) 0.68 -1.42 -1.49; Ru(s) -1.94 -1.24 -0.64; Ru(s) 1.35 2.11 -0.10; Ru(s) 2.67 -0.36 -0.09; Ru(s) 0.09 4.43 -0.09"}}, "notes": ["Whatever has over nine atoms other than H is in a wider cell than the rest. Each energy is taken against its own cell's clean slab.", "In RPBE the top lies below the reactants or the products, so the barrier is only the rise to the higher of those."], "run_times": ["a search for a fragment's poses with the learned potential PET-MAD (120 atoms): 1,824 s on 16 vCPUs (Intel Xeon).", "a search for a step's saddles with the learned potential PET-MAD (120 atoms): 1,574 s on 16 vCPUs (Intel Xeon).", "rev-vdW-DF2 search for a saddle and its ends in our DFT code, with the learned potential PET-MAD choosing the steps, 2 runs (120 atoms): 1,236 to 2,784 s each on 16 vCPUs (AMD EPYC, Intel Xeon).", "rev-vdW-DF2 relaxation of a slab in our DFT code (100 atoms): 60 s on 16 vCPUs (AMD EPYC).", "rev-vdW-DF2 single point on a slab in our DFT code, with a search for lower electronic states, 3 runs (100 to 120 atoms): 44 to 1,685 s each on 16 vCPUs (AMD EPYC, Intel Xeon).", "r²SCAN+rVV10 single point on a slab in our DFT code, with a search for lower electronic states, 2 runs (100 to 120 atoms): 226 to 565 s each on 16 vCPUs (AMD EPYC, Intel Xeon).", "optB88-vdW single point on a slab in our DFT code, with a search for lower electronic states, 2 runs (100 to 120 atoms): 54 to 137 s each on 16 vCPUs (AMD EPYC, Intel Xeon).", "RPBE single point on a slab in our DFT code, with a search for lower electronic states, 2 runs (100 to 120 atoms): 59 to 226 s each on 16 vCPUs (Intel Xeon).", "searches for saddles and their ends with a learned potential, and not DFT (120 atoms): 58 s on one shared H100.", "rev-vdW-DF2 force constants of an adsorbate by finite differences in our DFT code, 4 runs (120 atoms): 1,131 to 1,533 s each on 16 vCPUs (AMD EPYC, Intel Xeon)."]}